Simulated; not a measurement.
{"property": "hyperfine couplings of a paramagnetic defect, as ESR and ENDOR would see them", "host": "rock-salt MgO", "formula": "MgO", "defect": "Hg on a site of Mg", "symbol": "Hg_Mg", "charge": -1, "spin_S": "1/2", "method": "Every coupling is calculated by DFT, and not measured, in the plane-wave PAW program VASP 6.6.1 (a patched build), with the tensors as in Szász, Hornos, Marsman and Gali (Phys. Rev. B 88, 075202). Each is under its method's name: the screened hybrid HSE06; DD-PBE0, an unscreened hybrid with a share of 1/ε∞ = 0.333 of exact exchange (with ε∞ from r²SCAN in our DFT code); the meta-GGA r²SCAN; or the GGA PBEsol. With less exact exchange a trapped carrier tends to spread further. The cell has 160 sites, on r²SCAN's lattice from our DFT code, with the Γ point alone, a cutoff of 405 eV and the PAW files Hg, Mg_pv and O. The starting structure and the spin came from an earlier search over sites, shapes and spins, in r²SCAN and HSE06 in our DFT code. HSE06 relaxed it at that spin, aiming at forces under 0.05 eV/Å. Each method was then made self-consistent at that one structure and spin, from HSE06's orbitals. The contact term includes VASP's perturbative term for the core's polarisation at O, which VASP finds with a GGA's potential in every method. It leaves out the frozen core's polarisation at Hg and Mg. The calculation is scalar-relativistic, with no spin–orbit coupling, and so has no g shift and no orbital term. It has no vibrations either. Nuclear spins, moments and abundances are from EasySpin's table, after Stone (IAEA INDC(NDS)-0658 and 0650).", "lab_check": "For nuclei other than transition-metal guests' own, the method passed its check against 73 measured couplings of 45 centres: HSE06's median error in a coupling's size was 7%, with 65 within 30%. DD-PBE0's was 7%, r²SCAN's 10% and PBEsol's 19%. HSE06's median error in 16 measured quadrupole couplings' sizes was 8%, and 58 of 71 centres had the point group of their source's model. Signs weren't checked, and many of the measured values were read from abstracts or from others' tables. Another 8 measured centres have no finished calculation.", "known_error": "In tests in HSE06 on a few centres, the largest coupling of the atom with the most spin changed by up to 7% in a cell twice as large (5 centres, in SiC, AlN, Si₃N₄ and HfO₂), by up to 3% with a higher cutoff and finer grids (9 centres), and by under 1% when relaxed further (10). In the first two of those tests, weaker couplings changed by up to 11% and 6%. All of those were at the Γ point. For five more centres in smaller cells of InGaZnO₄, In₂O₃ and ZnO, three of them at a mean-value point, the higher cutoff and finer grids changed none by over 4%. In narrower gaps the spin reaches further, and the errors are larger: for Se⁺ in Si, in PBEsol, 512 sites on a mesh changed the nearest Si's coupling by about 20%, and a weaker one by over a factor of two. Each PAW file was tested on a few small radicals or free ions, against all-electron X2C in PySCF in the same functional, with the coupling's operator by our own code. Each isotope below has VASP's error in a for the worst test with s-like spin, and for the worst with pure p or d spin, whose a comes from polarisation alone, where there was such a test. Those errors are percentages of the all-electron HSE06 value, and a positive one lies on the side away from zero. With p or d spin, much of r²SCAN's and PBEsol's difference from HSE06 in a is this error in the core's treatment, so b and the atoms' spins compare the functionals more fairly. The field gradients weren't tested in that way. Quadrupole couplings of B, Zn, Ga, Ge and In may be somewhat off. Searching 47 defects again, with three times the random moves, found a state that was over 0.1 eV lower at 5 of their 154 stable charges (3%), all in oxides.", "definitions": "Couplings are for H = S·A·I, with the state's whole spin S, and include the sign of the isotope's magnetic moment. The isotropic part a is the contact term. The axial part b is half of the dipolar principal value of largest size, so an axial tensor has a + 2b along its axis and a − b across it. At g = 2, 28.0 MHz splits a line by 1 mT. Vzz is the electric field gradient's principal value of largest size, and η is |Vxx − Vyy|/|Vzz|. In the methods other than HSE06, b and Vzz are from the principal values whose axes lie nearest to HSE06's. An atom's spin is the net spin, in electrons, of all the space that is nearer to it than to any other atom, so a vacancy's is shared among its neighbours. The parts by angular momentum are those within its PAW sphere, which misses much of a diffuse orbital and can take in some of a neighbour's. Places are in Å from the defect's middle. They and the axes are in the Cartesian frame of the primitive cell below. A small v is a vacancy.", "notes": ["A list of an atom's neighbours stops at twelve, so more can lie within its range of lengths."], "structure_in_HSE06": {"in_words": "One Hg lies on a 6-fold site of Mg, with 6 O at 2.36 Å and 6 Mg at 2.97 to 2.98 Å.", "atoms_as_element_x_y_z_spin": ["Hg 0.00 0.00 0.00 0.32", "O 0.00 0.00 -2.36 0.08", "O 2.36 0.00 0.01 0.08", "O -2.36 0.00 0.00 0.08", "O 0.00 2.36 0.01 0.08", "O 0.00 -2.36 0.01 0.08", "O 0.00 0.00 2.36 0.08"]}, "spin_on_all_atoms_by_element": {"HSE06": {"Hg": 0.32, "Mg": 0.12, "O": 0.55}, "DD-PBE0": {"Hg": 0.34, "Mg": 0.11, "O": 0.55}, "r²SCAN": {"Hg": 0.32, "Mg": 0.12, "O": 0.57}, "PBEsol": {"Hg": 0.26, "Mg": 0.17, "O": 0.56}}, "isotopes": {"¹⁹⁹Hg": {"I": "1/2", "γ/2π_MHz/T": 7.712, "natural_abundance_percent": 16.87, "tests_on_radicals": {"with s-like spin": {"all_electron_a_in_HSE06_MHz": 6331, "VASP's_error_percent": {"HSE06": 7, "r²SCAN": 8, "PBEsol": 13}}, "VASP's_error_in_b_in_HSE06_percent": 9}}, "¹⁷O": {"I": "5/2", "γ/2π_MHz/T": -5.774, "Q_barn": -0.0256, "natural_abundance_percent": 0.038, "tests_on_radicals": {"with s-like spin": {"all_electron_a_in_HSE06_MHz": -275, "VASP's_error_percent": {"HSE06": 3, "r²SCAN": 15, "PBEsol": 6}}, "with pure p spin": {"all_electron_a_in_HSE06_MHz": -58.8, "VASP's_error_percent": {"HSE06": 5, "r²SCAN": 69, "PBEsol": 19}}, "VASP's_error_in_b_in_HSE06_percent": 2}}, "²⁵Mg": {"I": "5/2", "γ/2π_MHz/T": -2.608, "Q_barn": 0.199, "natural_abundance_percent": 10.0, "tests_on_radicals": {"with s-like spin": {"all_electron_a_in_HSE06_MHz": -177, "VASP's_error_percent": {"HSE06": 0, "r²SCAN": -6, "PBEsol": 0}}, "VASP's_error_in_b_in_HSE06_percent": 1}}}, "about_the_shells": "No symmetry was imposed on the runs. The approximate point group has those of the crystal's operations that keep the nearby atoms within 0.07 Å (0.2 Å in a flexible network, if its bonds match), and the main spins and their couplings within 15%, in HSE06 or on a mesh if one was run. Spins and tensors are averaged over it, since the supercell and its k-point often have less symmetry than the defect. Where they split like nuclei by more than that, the group found is too low. A shell is the nuclei of one element that lie about as far from the defect's middle and whose principal values match within about 5% of the largest, by symmetry or by chance. Its values are their mean, and its place, neighbours and axis are those of one of them. Only the defect's own atoms, those with the most spin and the most strongly coupled are given, and none that lies nearly as close to the defect's image in the next cell. The values are for one frozen structure, whose spin can be gathered on fewer atoms than ESR finds. A real centre that hops or tunnels between like distortions shows their average, and one on another of the host's sites may differ.", "approximate_point_group": "Oh", "shells": [{"nucleus": "¹⁹⁹Hg", "count": 1, "role": "the defect's own and the one with the most spin in HSE06", "place_Å": "0.00 0.00 0.00", "neighbours": "6 O at 2.36 Å", "spin_on_each_atom": {"HSE06": 0.325, "DD-PBE0": 0.338, "r²SCAN": 0.315, "PBEsol": 0.262}, "spin_in_its_sphere_in_HSE06": {"s": 0.317, "p": -0.005, "d": 0.001}, "isotropic_a_MHz": {"HSE06": 25292, "DD-PBE0": 26225, "r²SCAN": 25541, "PBEsol": 20634}, "axial_b_MHz": {"HSE06": 0.0, "DD-PBE0": 0.0, "r²SCAN": 0.0, "PBEsol": 0.0}, "principal_values_in_HSE06_MHz": [25292, 25292, 25292]}, {"nucleus": "¹⁷O", "count": 6, "place_Å": "2.36 0.00 0.01", "from_the_nearest_atom_with_the_most_spin_Å": 2.36, "neighbours": "5 Mg at 1.93 to 2.12 Å and 1 Hg at 2.36 Å", "spin_on_each_atom": {"HSE06": 0.082, "DD-PBE0": 0.083, "r²SCAN": 0.084, "PBEsol": 0.077}, "spin_in_its_sphere_in_HSE06": {"s": 0.012, "p": 0.059}, "isotropic_a_MHz": {"HSE06": -110, "DD-PBE0": -114, "r²SCAN": -107, "PBEsol": -96.4}, "core's_part_of_a_in_HSE06_MHz": 8.26, "axial_b_MHz": {"HSE06": -12.2, "DD-PBE0": -12.5, "r²SCAN": -12.2, "PBEsol": -10.8}, "principal_values_in_HSE06_MHz": [-135, -97.9, -97.9], "axis_of_b_in_HSE06": "1.00 0.00 0.00", "quadrupole_coupling_eQVzz/h_MHz": {"HSE06": 0.23, "DD-PBE0": 0.33, "r²SCAN": 0.21, "PBEsol": -0.15}, "η_in_HSE06": 0.0}, {"nucleus": "²⁵Mg", "count": 6, "place_Å": "4.29 0.00 0.01", "from_the_nearest_atom_with_the_most_spin_Å": 4.29, "neighbours": "6 O at 1.93 to 2.13 Å", "spin_on_each_atom": {"HSE06": 0.007, "DD-PBE0": 0.007, "r²SCAN": 0.007, "PBEsol": 0.008}, "spin_in_its_sphere_in_HSE06": {"s": 0.003, "p": 0.002, "d": 0.001}, "isotropic_a_MHz": {"HSE06": -6.51, "DD-PBE0": -6.03, "r²SCAN": -6.56, "PBEsol": -8.19}, "axial_b_MHz": {"HSE06": -0.33, "DD-PBE0": -0.33, "r²SCAN": -0.34, "PBEsol": -0.29}, "principal_values_in_HSE06_MHz": [-7.17, -6.18, -6.18], "axis_of_b_in_HSE06": "1.00 0.00 0.00", "quadrupole_coupling_eQVzz/h_MHz": {"HSE06": -11.0, "DD-PBE0": -11.0, "r²SCAN": -11.0, "PBEsol": -9.91}, "η_in_HSE06": 0.0}, {"nucleus": "¹⁷O", "count": 8, "place_Å": "2.10 -2.10 2.11", "from_the_nearest_atom_with_the_most_spin_Å": 3.64, "neighbours": "6 Mg at 2.10 to 2.11 Å", "spin_on_each_atom": {"HSE06": 0.002, "DD-PBE0": 0.002, "r²SCAN": 0.002, "PBEsol": 0.002}, "spin_in_its_sphere_in_HSE06": {"s": 0.001}, "isotropic_a_MHz": {"HSE06": -6.44, "DD-PBE0": -5.78, "r²SCAN": -6.21, "PBEsol": -9.55}, "core's_part_of_a_in_HSE06_MHz": -0.06, "axial_b_MHz": {"HSE06": -0.29, "DD-PBE0": -0.31, "r²SCAN": -0.27, "PBEsol": -0.24}, "principal_values_in_HSE06_MHz": [-7.03, -6.15, -6.15], "axis_of_b_in_HSE06": "0.58 -0.58 0.58", "quadrupole_coupling_eQVzz/h_MHz": {"HSE06": -0.02, "DD-PBE0": -0.02, "r²SCAN": -0.02, "PBEsol": -0.03}}, {"nucleus": "¹⁷O", "count": 24, "place_Å": "0.00 2.13 -4.23", "from_the_nearest_atom_with_the_most_spin_Å": 4.74, "neighbours": "6 Mg at 2.08 to 2.13 Å", "spin_on_each_atom": {"HSE06": 0.001, "DD-PBE0": 0.001, "r²SCAN": 0.002, "PBEsol": 0.002}, "isotropic_a_MHz": {"HSE06": -4.39, "DD-PBE0": -3.68, "r²SCAN": -4.86, "PBEsol": -7.89}, "core's_part_of_a_in_HSE06_MHz": 0.0, "axial_b_MHz": {"HSE06": -0.2, "DD-PBE0": -0.2, "r²SCAN": -0.21, "PBEsol": -0.19}, "principal_values_in_HSE06_MHz": [-4.79, -4.2, -4.17], "axis_of_b_in_HSE06": "0.00 -0.66 0.75", "quadrupole_coupling_eQVzz/h_MHz": {"HSE06": 0.5, "DD-PBE0": 0.51, "r²SCAN": 0.5, "PBEsol": 0.47}, "η_in_HSE06": 0.28}, {"nucleus": "²⁵Mg", "count": 12, "place_Å": "2.11 0.00 -2.10", "from_the_nearest_atom_with_the_most_spin_Å": 2.97, "neighbours": "6 O at 2.10 to 2.13 Å", "spin_on_each_atom": {"HSE06": 0.004, "DD-PBE0": 0.004, "r²SCAN": 0.003, "PBEsol": 0.005}, "spin_in_its_sphere_in_HSE06": {"s": 0.001}, "isotropic_a_MHz": {"HSE06": -1.33, "DD-PBE0": -1.11, "r²SCAN": -1.07, "PBEsol": -2.21}, "axial_b_MHz": {"HSE06": -0.11, "DD-PBE0": -0.12, "r²SCAN": -0.1, "PBEsol": -0.1}, "principal_values_in_HSE06_MHz": [-1.56, -1.24, -1.2], "axis_of_b_in_HSE06": "0.71 0.00 -0.71", "quadrupole_coupling_eQVzz/h_MHz": {"HSE06": 2.72, "DD-PBE0": 2.73, "r²SCAN": 2.79, "PBEsol": 2.55}, "η_in_HSE06": 0.41}, {"nucleus": "²⁵Mg", "count": 12, "place_Å": "-4.21 -4.21 0.00", "from_the_nearest_atom_with_the_most_spin_Å": 5.95, "neighbours": "6 O at 2.08 to 2.10 Å", "spin_on_each_atom": {"HSE06": 0.001, "DD-PBE0": 0.001, "r²SCAN": 0.001, "PBEsol": 0.002}, "isotropic_a_MHz": {"HSE06": -0.83, "DD-PBE0": -0.66, "r²SCAN": -0.93, "PBEsol": -1.71}, "axial_b_MHz": {"HSE06": -0.02, "DD-PBE0": -0.02, "r²SCAN": -0.02, "PBEsol": -0.02}, "principal_values_in_HSE06_MHz": [-0.87, -0.81, -0.81], "quadrupole_coupling_eQVzz/h_MHz": {"HSE06": -0.81, "DD-PBE0": -0.81, "r²SCAN": -0.82, "PBEsol": -0.75}}, {"nucleus": "²⁵Mg", "count": 24, "place_Å": "4.20 -2.10 2.10", "from_the_nearest_atom_with_the_most_spin_Å": 5.15, "neighbours": "6 O at 2.10 to 2.11 Å", "spin_on_each_atom": {"HSE06": 0.001, "DD-PBE0": 0.0, "r²SCAN": 0.001, "PBEsol": 0.001}, "isotropic_a_MHz": {"HSE06": -0.51, "DD-PBE0": -0.39, "r²SCAN": -0.57, "PBEsol": -1.17}, "axial_b_MHz": {"HSE06": -0.03, "DD-PBE0": -0.03, "r²SCAN": -0.03, "PBEsol": -0.03}, "principal_values_in_HSE06_MHz": [-0.57, -0.48, -0.47], "quadrupole_coupling_eQVzz/h_MHz": {"HSE06": 0.46, "DD-PBE0": 0.46, "r²SCAN": 0.45, "PBEsol": 0.43}}], "agreement_between_methods": {"about": "Each is against HSE06. The overlap is 1 − Σ|s − s′|/Σ(|s| + |s′|) over all atoms, and is 1 where their spins are the same. The counts and the mean are over the shells above that have a principal value of 5 MHz or more in HSE06, and the mean is of the changes' sizes, in the principal value whose axis lies nearest to that of HSE06's largest.", "DD-PBE0": {"overlap_of_the_atoms'_spins": 0.98, "shells_with_the_same_sign_of_a": "4 of 4", "same_strongest_shell": true, "mean_change_in_the_largest_principal_value_percent": 6}, "r²SCAN": {"overlap_of_the_atoms'_spins": 0.98, "shells_with_the_same_sign_of_a": "4 of 4", "same_strongest_shell": true, "mean_change_in_the_largest_principal_value_percent": 2}, "PBEsol": {"overlap_of_the_atoms'_spins": 0.91, "shells_with_the_same_sign_of_a": "4 of 4", "same_strongest_shell": true, "mean_change_in_the_largest_principal_value_percent": 24}}, "host_crystal": {"space_group": "Fm-3m", "primitive_cell_Å": ["2.1019 -2.1019 0.0000", "-2.1019 0.0000 -2.1019", "2.1019 2.1019 0.0000"], "supercell_matrix": [[1, 4, 5], [-1, -2, 3], [3, -2, -1]], "nearest_image_Å": 12.6}, "run_times": ["a rough start in PBEsol or PBEsol+U, an HSE06 relaxation, and the couplings in HSE06 and then in the three other methods, in VASP (160 atoms): 4,652 s on 16 vCPUs (AMD EPYC)."]}